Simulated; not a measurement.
{"formula": "Ag2MoI4O14", "space_group": "C2/c", "property": "the gap and the moments in a hybrid functional", "method": {"name": "a hybrid functional, starting from the crystal as relaxed in r²SCAN", "program": "dft", "settings": {"hybrid": "r2SCAN0"}, "run_in": "r²SCAN0", "as_run": ["The DFT code calculated the crystal as relaxed in r²SCAN, with no atom moved, in r²SCAN0, which has 25% exact exchange at every range, with the rest of exchange and correlation from r²SCAN."], "in_general": "Bands and any moments are made self-consistent in the hybrid from the ground state's magnetic order, with atoms held and without spin–orbit coupling. The less a crystal screens, the more exact exchange it needs. In our tests against 125 nonmagnetic solids' measured gaps, HSE06 was mostly nearer where PBE0 gave under 5 eV, which averaged 0.5 too wide. PBE0 was nearer above. Beyond 6.5 eV both fell short. The DFT code gives the levels and the moments, and our own scripts find the band edges among them."}, "notes": ["The DFT code calculated the crystal as relaxed in r²SCAN, with no atom moved, in r²SCAN0, which has 25% exact exchange at every range, with the rest of exchange and correlation from r²SCAN."], "values": {"band_gap_by_r²SCAN0_in_eV": 4.14}, "structure": {"cell": {"a": 12.571, "b": 5.702, "c": 17.516, "beta": 99.07}, "sites": [["Ag", "8f", 0.1747, -0.0014, 0.4615], ["Mo", "4e", 0, 0.9264, 0.25], ["I", "8f", 0.0435, 0.4134, 0.5886], ["I", "8f", 0.2125, 0.5048, 0.8265], ["O", "8f", 0.0128, 0.151, 0.8592], ["O", "8f", 0.0493, 0.3062, 0.9976], ["O", "8f", 0.1093, 0.1107, 0.2552], ["O", "8f", 0.1146, 0.3707, 0.7491], ["O", "8f", 0.1224, 0.3899, 0.3907], ["O", "8f", 0.1619, 0.2553, 0.5681], ["O", "8f", 0.2362, 0.2547, 0.1213]], "relaxed_in": "r²SCAN", "starting_structure": "a measured one from the Crystallography Open Database"}, "notes_on_the_results": {"notes": ["Band gap (r²SCAN0): 4.14 eV, indirect, from the zone-boundary point k = (1, 0, 0) to a point near k = (0.07, 0.46, −0.01). The least direct gap is 4.29 eV, at a point near k = (0.78, 0.03, −0.05). r²SCAN's own gap is 2.12 eV, and its least direct gap is 2.23 eV. Here k is in the reciprocal axes of the conventional cell."]}, "run_times": {"this_calculation": ["r²SCAN0 single point with band energies (42 atoms, 15 k-points, bands at 8 k-points): 64 s on 32 vCPUs (AMD EPYC)."]}}